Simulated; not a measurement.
{"formula": "Ce7IrBr12", "space_group": "R-3", "property": "a calculation that gave no result", "of": {"calculation": "a calculation of field gradients", "settings": {"element": "Ir", "spin_orbit": false}}, "method": {"name": "a calculation of field gradients, for the crystal as relaxed in r²SCAN+U (U = 1 eV on Ce)", "program": "dft"}, "notes": ["The remaining notes are on the crystal's structure and ground state.", "r²SCAN+U can choose the wrong magnetic order, or give one to a crystal that really has none."], "caution": "The crystal's structure or ground state is in some doubt; see the notes after the results.", "structure": {"cell": {"a": 15.318, "c": 11.007}, "sites": [["Ce", "3a", 0, 0, 0], ["Ce", "18f", 0.039, 0.1666, 0.3539], ["Ir", "3b", 0, 0, 0.5], ["Br", "18f", 0.0213, 0.5843, 0.1552], ["Br", "18f", 0.0422, 0.1715, 0.831]], "relaxed_in": "r²SCAN+U (U = 1 eV on Ce)", "starting_structure": "a calculated one from the Alexandria database"}, "ground_state": {"method": "r²SCAN+U", "program": "dft", "energy_above_hull_meV_per_atom": 6, "magnetic_order": "ferrimagnetic", "kind_of_order_is_decided_in_this_method": false}, "notes_on_the_results": {"notes": ["It was stopped before it finished.", "The remaining notes are on the crystal's structure and ground state.", "The magnetic order is undecided, since the lowest states are too close to rank with confidence.", "In its magnetic order, a distortion strains the crystal by up to 0.6% and shifts atoms by up to 0.04 Å, which is averaged out in the structure that is given.", "The crystal comes out as a metal with its U, which suits insulators: a U favours moments, and an order of charges or orbitals that would open a gap can be missed."]}, "run_times": {"this_calculation": ["r²SCAN+U single point with electric field gradients, with its SCF unconverged, 3 runs (20 atoms, spin-polarised, 800 eV cutoff): from 2.0 h (150 k-points) to 3.3 h (294 k-points) on 32 vCPUs (Intel Xeon), summing to 7.3 h.", "r²SCAN+U single point with electric field gradients, out of memory (20 atoms, 150 k-points, spin-polarised, 800 eV cutoff): 2 s on 32 vCPUs (AMD EPYC).", "Together these used 235 vCPU-hours."]}}